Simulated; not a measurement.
{"step": "CH2CHC* + O* → CHCHC* + OH*", "face": "Ir(211)", "about": "Part of a network of reactions for the thermal atomic layer deposition of Ir on itself. The slab was cut from the crystal at rev-vdW-DF2's lattice (a = 3.859 Å), and is 8.5 Å thick, with its lowest 50% of atoms held. It has (111) terraces three atoms wide, between (100) steps. In rev-vdW-DF2's tests of this slab with Cl, CO and an adatom, a finer k-mesh than the energies' moved an energy of adsorption by up to 0.008 eV (0.4%), a wider cell (where the site was the same) by 0.009 eV (0.5%), and more held layers by 0.02 eV (1.2%), where the percentages are of those energies' mean size.", "method": "Plane-wave PAW DFT in our DFT code. rev-vdW-DF2 made the structures and vibrations, from starts that learned potentials proposed, and r²SCAN+rVV10, optB88-vdW and RPBE are single points on those structures. optB88-vdW is close kin to rev-vdW-DF2, so their agreement shows little, and RPBE has no dispersion, so it binds large fragments too weakly. A star marks what is adsorbed. Each fragment is alone in its cell on a clean face, where a film that grows is crowded and rough. Energies are electronic, with no zero-point energy unless they say so. The slab is Ir72, with its lowest 36 atoms held, in a cell of 1.09 nm² by 25 Å, with a dipole correction. Its k-mesh is 2×2 shifted for structures and 3×3 shifted for energies, which are extrapolated from a Gaussian smearing of 0.2 eV. Each energy had a search for lower electronic states. rev-vdW-DF2's also tested for a magnet, and the other methods have spin only where it found one. Wavenumbers are with the slab held still, so by the reduced mass the stretch of a bond to one of its atoms is too low, by up to about half where that atom is much the lighter. Reactants and products are each at their lowest found, and apart, from runs that aren't among those timed here. Atoms count as bonded within 1.22 times the sum of their covalent radii plus 0.1 Å, and hollows of different stacking aren't told apart.", "search": "The learned potential PET-MAD began 18 scans and 40 guesses with the bonds half made, and refined the lowest, which it also tried at 24 other places. Another learned potential climbed from 32 copies of the lowest tops. DFT tried 3 of the lowest paths, and a lower one may exist. Moves between sites and conformers are taken to be faster than the step. One calculator jumped between all these structures, which is the likely cause of any warning on its trajectory's energy.", "known_errors": ["Against 15 barriers of small molecules on Ru, Rh, Ir and NiAl, derived from measurements (three are those of functionals that match molecular beams, one of them RPBE), the mean absolute error was 0.41 eV (46% of the mean size) in rev-vdW-DF2, 0.50 (55%) in r²SCAN+rVV10, 0.35 (39%) in optB88-vdW and 0.16 (18%) in RPBE. On average rev-vdW-DF2 put the 7 from the gas 0.56 eV (77%) too low, the 5 splittings on the surface 0.29 eV (31%) too low and the 3 recombinations 0.28 eV (22%) too high. In rev-vdW-DF2, 29 differences between them of over 0.2 eV (0.87 on average) were 58% off, and 86% had the right sign. So rev-vdW-DF2 missed our pass mark (0.2 eV and 25%, with differences under 50% off and 85% right in sign). RPBE met it. Trends between faces are barely tested. No measured case had a halogen, a precursor or a large ligand, or was on Mo or a silicide.", "A random 162 steps were searched again on PET-MAD alone, about three times as hard and from another seed. In rev-vdW-DF2 its top was over 0.1 eV lower (about 14% of a typical barrier) in 24, and that much higher in 11. Only 10 of the lower ones were converged saddles that lead to the products, and those were at most 0.5 eV lower.", "As a test of the program alone, VASP made r²SCAN+rVV10 single points on the same structures for 1099 steps of smaller fragments without spin. Its barriers differed from our DFT code's by a mean 0.004 eV (0.6% of their mean size), and by at most 0.03."], "outcome": "The top is a saddle that was converged on DFT's forces, with a negative curvature along its mode. DFT relaxations from its two sides gave the structures before and after it. Those could stop at 0.05 eV/Å, so either may be a shelf and no true minimum.", "top_above_the_reactants_eV": {"rev-vdW-DF2": 1.6, "r²SCAN+rVV10": 1.62, "optB88-vdW": 1.67, "RPBE": 1.65, "range": "0.07 eV, 4% of their mean size (0.07 eV without RPBE)"}, "reaction_energy_eV": {"rev-vdW-DF2": -0.33, "r²SCAN+rVV10": -0.44, "optB88-vdW": -0.29, "RPBE": -0.3, "range": "0.15 eV, 44% of their mean size (0.15 eV without RPBE)", "signs": "agree"}, "rates": {"about": "By transition-state theory, at kT/h over the highest in free energy of the top and the two sides, with no tunnelling, diffusion or count of equivalent paths. Where two fragments meet, a constant is per site, and is to be multiplied by both coverages. The adsorbate's atoms vibrate harmonically on a rigid slab, with imaginary modes and those under 50 cm⁻¹ raised to that, which understates the entropy of what is loosely bound.", "°C": [200, 300, 400], "forward": {"rev-vdW-DF2_zero_point_change_to_the_top_eV": -0.17, "rev-vdW-DF2_prefactor_over_the_top_at_300_°C_per_s": "1.7e+13", "log10_rate_constant_per_s": {"rev-vdW-DF2": [-2.0, 0.7, 2.7], "r²SCAN+rVV10": [-2.2, 0.5, 2.5], "optB88-vdW": [-2.9, 0.0, 2.1], "RPBE": [-2.6, 0.2, 2.2], "range": [0.9, 0.7, 0.6], "range_without_RPBE": [0.9, 0.7, 0.6]}}, "backward": {"rev-vdW-DF2_zero_point_change_to_the_top_eV": -0.18, "rev-vdW-DF2_prefactor_over_the_top_at_300_°C_per_s": "1.2e+13", "log10_rate_constant_per_s": {"rev-vdW-DF2": [-5.5, -2.2, 0.1], "r²SCAN+rVV10": [-7.0, -3.4, -0.9], "optB88-vdW": [-6.0, -2.7, -0.3], "RPBE": [-5.9, -2.5, -0.1], "range": [1.5, 1.2, 1.0], "range_without_RPBE": [1.5, 1.2, 1.0]}}}, "in_rev-vdW-DF2": {"apart": {"CH2CHC*": "C to 3 Ir; C to 1 Ir (×2)", "O*": "O to 2 Ir", "CHCHC*": "C to 3 Ir; C to 1 Ir; C to 2 Ir", "OH*": "O to 2 Ir"}, "along_the_path": {"before": {"eV_against_the_top_on_the_structures_mesh": -1.03, "parting_C4–H5_Å": 1.1, "forming_H5–O7_Å": 2.55, "bonded": "C to 3 Ir; C to 1 Ir (×2); O to 2 Ir"}, "top": {"eV_against_the_top_on_the_structures_mesh": 0.0, "parting_C4–H5_Å": 1.48, "forming_H5–O7_Å": 1.37, "bonded": "C to 3 Ir; C to 1 Ir; C to 2 Ir; H to 1 Ir; O to 2 Ir"}, "after": {"eV_against_the_top_on_the_structures_mesh": -1.58, "parting_C4–H5_Å": 2.93, "forming_H5–O7_Å": 0.98, "bonded": "C to 3 Ir; C to 1 Ir; C to 2 Ir; O to 2 Ir"}}, "at_the_top": {"bonds_to_the_slab_Å": {"C1–Ir(s)": [2.0, 2.04, 2.07], "C2–Ir(s)": [2.4], "C4–Ir(s)": [2.14, 2.21], "H5–Ir(s)": [1.83], "O7–Ir(s)": [1.95, 2.17]}, "own_bonds_Å": {"C1–C2": 1.45, "C2–H3": 1.1, "C2–C4": 1.43, "C4–H6": 1.1}, "bader_charge_e": -1.04, "bader_charges_e": {"C1": -0.36, "C2": -0.03, "H3": 0.08, "C4": -0.34, "H5": 0.35, "H6": 0.09, "O7": -0.83}, "work_function_eV": {"clean": 5.53, "with_it": 5.19}, "d_band_centre_of_the_bonded_atoms_when_clean_eV": -2.07, "largest_move_of_a_slab_atom_Å": 0.13, "wavenumbers_cm-1": "1625i 133 186 241 276 316 395 461 491 533 623 718 823 886 1017 1146 1182 1319 1436 3026 3041", "structure_Å": "C1 0.00 0.00 0.14; C2 -0.85 -0.32 1.27; H3 -1.13 0.51 1.94; C4 -1.16 -1.67 1.61; H5 0.00 -2.59 1.70; H6 -1.62 -1.91 2.57; O7 0.75 -3.73 1.57; Ir(s) -1.29 0.56 -1.37; Ir(s) 0.86 -1.22 -1.26; Ir(s) 1.22 1.40 -0.60; Ir(s) -2.72 -1.25 0.10; Ir(s) -0.65 -3.06 0.05; Ir(s) 1.55 -4.72 0.09"}}, "run_times": ["a search for a fragment's poses with the learned potential PET-MAD (78 atoms): 320 s on 16 vCPUs (AMD EPYC).", "a search for a step's saddles with the learned potential PET-MAD (79 atoms): 1,033 s on 16 vCPUs (AMD EPYC).", "rev-vdW-DF2 search for a saddle and its ends in our DFT code, with the learned potential PET-MAD choosing the steps, 2 runs (79 atoms): 469 to 1,036 s each on 16 vCPUs (AMD EPYC, Intel Xeon).", "rev-vdW-DF2 relaxation of a slab in our DFT code (72 atoms): 37 s on 16 vCPUs (AMD EPYC).", "rev-vdW-DF2 single point on a slab in our DFT code, with a search for lower electronic states, 3 runs (72 to 79 atoms): 23 to 894 s each on 16 vCPUs (AMD EPYC, Intel Xeon).", "r²SCAN+rVV10 single point on a slab in our DFT code, with a search for lower electronic states, 2 runs (72 to 79 atoms): 120 to 213 s each on 16 vCPUs (AMD EPYC).", "optB88-vdW single point on a slab in our DFT code, with a search for lower electronic states, 2 runs (72 to 79 atoms): 48 to 80 s each on 16 vCPUs (AMD EPYC, Intel Xeon).", "RPBE single point on a slab in our DFT code, with a search for lower electronic states, 2 runs (72 to 79 atoms): 37 s each on 16 vCPUs (AMD EPYC).", "searches for saddles and their ends with a learned potential, and not DFT (79 atoms): 17 s on one shared H100.", "rev-vdW-DF2 force constants of an adsorbate by finite differences in our DFT code, 2 runs (79 atoms): 447 to 805 s each on 16 vCPUs (AMD EPYC, Intel Xeon)."]}